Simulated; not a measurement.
{"formula": "Ca3BiN", "space_group": "P6_3/mmc", "property": "refractive index and optical absorption", "method": {"name": "r²SCAN with spin–orbit coupling, by independent particles, with the shift that would give HSE06's gap without the coupling, and without excitons, local fields or phonons", "program": "dft", "known_error": "In our tests it missed 15 measured gaps of compounds of Tl, Pb or Bi by 0.4 eV on average, mostly too low, and eight refractive indices were 4% too high."}, "notes": ["Each transition is smeared by 0.1 eV, which limits how well an onset is placed.", "The remaining notes are on the crystal's structure and ground state.", "Without spin–orbit coupling, the gap in r²SCAN+rVV10 of a compound of Pb, Bi or Po can be far wider than the real one, as it is in PbTe and Bi₂Te₃.", "With spin–orbit coupling a gap in r²SCAN+rVV10 is usually too narrow, so it needn't be nearer the real one than the gap without."], "caution": "Some of these results are doubtful; see the notes after them.", "values": {"refractive_index_at_long_wavelengths": 3.15, "electronic_permittivity": 9.9, "refractive_index_at_589_nm": 3.52, "refractive_index_at_589_nm_by_polarisation": {"across c": 3.61, "along c": 3.35}, "birefringence_at_long_wavelengths": 0.335, "birefringence_at_589_nm": 0.253, "abbe_number": null, "onset_of_direct_absorption_at_1_per_μm_eV": 0.9, "onset_above_band_gap_eV": 0.18, "onset_of_direct_absorption_at_10_per_μm_eV": 1.73, "direct_absorption_at_589_nm_per_μm": 16, "efficiency_of_an_ideal_solar_cell_0.5_μm_thick_by_direct_absorption_percent": 21.6}, "structure": {"cell": {"a": 6.89, "c": 5.968}, "sites": [["Ca", "6h", 0.8486, 0.6972, 0.25], ["Bi", "2c", "1/3", "2/3", 0.25], ["N", "2a", 0, 0, 0]], "relaxed_in": "r²SCAN+rVV10", "starting_structure": "a calculated one from the Alexandria database"}, "ground_state": {"method": "r²SCAN+rVV10", "program": "dft", "energy_above_hull_meV_per_atom": 58, "magnetic_order": "none"}, "notes_on_the_results": {"notes": ["Every transition is moved up by 0.06 eV, which without the coupling would make the least direct gap 0.93 eV, as in HSE06. The coupling narrows r²SCAN's least direct gap by 0.21 eV, to 0.67 eV, which the shift makes 0.73 eV. It narrows r²SCAN's band gap by 0.21 eV, and the same change turns the 0.93 eV in HSE06 into 0.73 eV.", "Some polarisation reaches 1 per μm at 0.77 eV, and at 1.06 eV all of them do, a spread of 0.30 eV. By axis, it is first reached at 1.06 eV across c and 0.77 eV along c.", "Up to 8 eV, the mean ε₂, smoothed by 0.1 eV, has a peak of 14 at 3.2 eV.", "Light of 589 nm lies above the direct gap, so the index there is the real part of a complex one, which we haven't tested and which can change fast with the wavelength. The mean index rises by 0.1159 from 656 to 486 nm, for an Abbe number of 21.8, which doesn't count, since the crystal absorbs at or near those wavelengths.", "Sunlight (AM1.5G) offers 59.3 mA/cm² above the band gap of 0.73 eV, of which a film 500 nm thick on a mirror, with no reflection at its front, absorbs 52.8. With only the radiative loss of a perfect absorber with that gap, a film's efficiency would be 21.6%.", "Without the coupling, by the same functional and shift, absorption would reach 1 per μm at 1.10 eV, which is 0.17 eV above its band gap of 0.93 eV; the spread between polarisations would be 0.45 eV; at 589 nm the absorption would be 9.9 per μm and the index 3.61; a film's efficiency would be 26.8%.", "HSE06's own gap with the coupling is 0.62 eV, where this spectrum takes 0.73.", "The remaining notes are on the crystal's structure and ground state.", "The crystal lies 58 meV per atom above another structure of this formula, a measured one (COD 1527230) in space group Pm-3m."]}, "run_times": {"this_property": ["r²SCAN single point, 2 runs (10 atoms): 6 s (4×4×4 k-mesh) and 11 s (252 k-points) on 4 vCPUs (AMD EPYC).", "r²SCAN single point with band energies, 2 runs (10 atoms, 150 k-points): 8 s (bands at 3 k-points) and 21 s (bands at 68 k-points) on 4 vCPUs (AMD EPYC).", "HSE06 single point with band energies (10 atoms, 80 k-points, bands at 1 k-point): 17 s on 16 vCPUs (AMD EPYC).", "r²SCAN+SOC single point with band energies (10 atoms, 80 k-points, with a search for the band edges over many further k-points): 10 s on 16 vCPUs (AMD EPYC).", "r²SCAN+SOC ground state and band symmetries (10 atoms, 96 k-points): 32 s on 16 vCPUs (AMD EPYC).", "r²SCAN+SOC single point with independent-particle optics (10 atoms, 150 k-points, 9,600-point k-mesh for the optics, 252 bands): 9.4 min on 16 vCPUs (AMD EPYC).", "r²SCAN single point with independent-particle optics (10 atoms, 150 k-points, 9,600-point k-mesh for the optics, 126 bands): 58 s on 16 vCPUs (AMD EPYC).", "r²SCAN single point with independent-particle optics (10 atoms, 150 k-points, 126 bands, k·p interpolation between the k-points): 53 s on 4 vCPUs (AMD EPYC).", "Together these used 3.1 vCPU-hours."]}}